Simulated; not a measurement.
{"formula": "MnPa2SeS4", "space_group": "C2/m", "property": "electric field gradients and quadrupole couplings", "method": {"name": "r²SCAN", "program": "dft", "known_error": "In our tests on 74 crystals, none a known magnet or with a U, 83 quadrupole couplings lay typically 10% from the measured ones, but small ones can be far off, and in four salts with nearly degenerate d orbitals Fe's Mössbauer splittings were mostly 1.6 to 3 times too large."}, "notes": ["The gradients are for atoms at rest. Vzz is the tensor's principal value of largest size. A coupling is the size of eQVzz/h, for the isotope's tabulated quadrupole moment Q (Stone, IAEA, INDC(NDS)-0833, 2021). A site's number counts its element's sites in the structure's order.", "Spin–orbit coupling is left out, which can move the gradients at and beside Pa. In our tests it moved some heavy elements' by next to nothing, and Bi's in Bi₂Se₃ by over half.", "The gradients are those of the magnetic state, whose order, uneven filling of the orbitals or slight distortion can give a site a gradient or an asymmetry that the structure's symmetry forbids. Where it makes a site's atoms differ, the largest is given. An NQR line leaves out the hyperfine field of that order, which would split it.", "The remaining notes are on the crystal's structure and ground state.", "Few compounds of Pa have been made, so a missing competing phase is likelier than usual.", "A partly filled 5f shell has several states in r²SCAN, and a calculation can end in one that is up to 0.1 eV per atom above the lowest, with another gap and another ranking of the magnetic orders.", "r²SCAN puts the filled 5f levels of protactinium too high and the empty ones too low, which can close a gap.", "r²SCAN can give a metal moments that are too large, or that the real one lacks, and can choose the wrong order."], "caution": "Some of these results are doubtful; see the notes after them.", "values": {"sites": {"Mn": {"Vzz_1e21_V_per_m2": -1.65, "asymmetry": 0.32, "Vzz_axis": "towards a neighbouring S", "isotope": "55Mn", "quadrupole_coupling_size_MHz": 13.1, "highest_NQR_line_MHz": 3.87}, "Pa": {"Vzz_1e21_V_per_m2": null}, "Se": {"Vzz_1e21_V_per_m2": -8.63, "asymmetry": 0.12}, "S1": {"Vzz_1e21_V_per_m2": 1.88, "asymmetry": 0.96, "isotope": "33S", "quadrupole_coupling_size_MHz": 3.15, "highest_NQR_line_MHz": 1.8}, "S2": {"Vzz_1e21_V_per_m2": -2.35, "asymmetry": 0.49, "isotope": "33S", "quadrupole_coupling_size_MHz": 3.94, "highest_NQR_line_MHz": 2.05}}}, "structure": {"cell": {"a": 12.249, "b": 3.787, "c": 7.877, "beta": 112.26}, "sites": [["Mn", "2a", 0, 0, 0], ["Pa", "4i", 0.1798, 0, 0.7044], ["Se", "2d", 0, 0.5, 0.5], ["S", "4i", 0.1652, 0, 0.3174], ["S", "4i", 0.3711, 0, 0.0596]], "relaxed_in": "r²SCAN", "starting_structure": "a calculated one from the Alexandria database"}, "ground_state": {"method": "r²SCAN", "program": "dft", "energy_above_hull_meV_per_atom": 37, "magnetic_order": "antiferromagnetic"}, "notes_on_the_results": {"notes": ["In 10²¹ V/m², Vzz comes out as −29.9 (asymmetry 0.55) at Pa. That isn't given as a value, since the f shell may be partly filled, and this calculation can't be relied on for which of its orbitals are filled.", "By Löwdin's projections, Mn's d orbitals hold 5.36 electrons, and dxy + dx²−y² − (dxz + dyz)/2 − dz² is +0.01, with z along the axis of Vzz. These counts move charge from anions to cations, so they compare only between sites with like neighbours, and to about 0.03 electron. A positive imbalance makes Vzz more positive, but uneven p orbitals, which aren't counted, often outweigh it.", "At Se, S1 and S2, a coarser mesh of k-points may change the gradient by up to a quarter, or by 0.04 × 10²¹ V/m² where it is small.", "Where the asymmetry is near 1, Vzz's sign and axis say little.", "The remaining notes are on the crystal's structure and ground state.", "The ground state's moments on protactinium are the spins alone, without the orbital moments that spin–orbit coupling brings. The real moments on protactinium, and their order, may be quite different, or they may vanish.", "The ground state's bands, in r²SCAN, touch or overlap only slightly, and that functional can close a real gap.", "Spin–orbit coupling takes the ground state's density of states at the Fermi level from 0.09 to 0.14 per eV per atom."]}, "run_times": {"this_property": ["r²SCAN single point with electric field gradients, 2 runs (16 atoms, spin-polarised): 1.9 min (320 k-points) and 2.6 min (576 k-points) on 16 vCPUs (Intel Xeon).", "r²SCAN single point (16 atoms, 320 k-points, spin-polarised): 94 s on 16 vCPUs (Intel Xeon).", "Together these used 96 vCPU-minutes."]}}